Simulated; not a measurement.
{"formula": "ErTaO4", "space_group": "C2/c", "property": "electronic permittivity and Born charges", "method": {"name": "HSE06 perturbation theory, with the ions held, on the structure from r²SCAN", "program": "our DFT code", "known_error": "In our tests of HSE06 on 19 crystals without moments, the electronic permittivity was typically 2% from the measured one, and at worst 35% too low, but no tested crystal had 4f in the core."}, "notes": ["The indices and the reflectance, at normal incidence, hold well below the gap and above the vibrations, and the polarisability is by Clausius and Mossotti's relation. A single permittivity is a mean over directions, and the single index and the reflectance follow from the mean electronic permittivity. The principal indices are listed lowest first, and the birefringence is their spread.", "Tensors have x along a and y in the plane of a and b, and a Born tensor is that of the atom at its site's listed position, with a row for each direction of the field. An element's sites are numbered in the structure's order.", "The structure's stability wasn't tested in HSE06.", "The values leave out spin–orbit coupling.", "The remaining notes are on the crystal's structure and ground state.", "Er is calculated as trivalent, with its 4f electrons held in the core, so their moment and levels are left out. Its PAW file is pslibrary's, regenerated with an added f projector that was set by agreement with VASP.", "The gap in r²SCAN is usually too narrow, but the 4f levels that are left out, above all Pr's and Tb's, can really lie inside a wide gap, and make the real one narrower still.", "The ground state's values with spin–orbit coupling are our DFT code's without it, plus the changes that VASP finds in r²SCAN, since our DFT code can't add it with our PAW files that hold 4f electrons in the core."], "values": {"electronic_permittivity": 4.11, "refractive_index": 2.03, "principal_refractive_indices": [1.985, 1.999, 2.097], "birefringence": 0.112, "reflectance_below_the_gap": 0.115, "electronic_polarisability_Å3_per_formula_unit": 8.72, "electronic_permittivity_tensor": [[4.25, 0, -0.21], [0, 4.0, 0], [-0.21, 0, 4.09]], "born_charges_e": [{"site": "Er", "mean": 4.12, "tensor": [[4.36, 0, 0.03], [0, 3.83, 0], [0.36, 0, 4.18]]}, {"site": "Ta", "mean": 5.55, "tensor": [[5.82, 0, -0.81], [0, 5.43, 0], [-1.19, 0, 5.4]]}, {"site": "O1", "mean": -2.42, "tensor": [[-3.18, 0.92, 0.32], [0.92, -2.52, -0.52], [0.37, -0.43, -1.55]]}, {"site": "O2", "mean": -2.42, "tensor": [[-1.91, 0.22, 0.07], [0.14, -2.11, -0.5], [0.05, -0.57, -3.23]]}]}, "structure": {"cell": {"a": 6.944, "b": 10.861, "c": 5.038, "beta": 130.93}, "sites": [["Er", "4e", 0, 0.1311, 0.25], ["Ta", "4e", 0, 0.603, 0.25], ["O", "8f", 0.1598, 0.289, 0.6605], ["O", "8f", 0.2452, 0.4687, 0.2148]], "relaxed_in": "r²SCAN", "starting_structure": "a calculated one from the Materials Project"}, "ground_state": {"method": "r²SCAN", "program": "our DFT code", "energy_above_hull_meV_per_atom": 0, "magnetic_order_without_4f_moments": "none"}, "run_times": {"this_property": ["Our DFT code, HSE06 single point (12 atoms, 3×3×3 k-mesh): 38 s on 16 vCPUs (Intel Xeon).", "Our DFT code, HSE06 DFPT permittivity and Born charges with their ground state (12 atoms, 3×3×3 k-mesh, 4×4×4 k-mesh for the field's response in a reduced basis, 6×6×6 k-mesh for the sum of the electric susceptibility, 3×3×3 k-mesh for the exact exchange in that response): 25 min on 16 vCPUs (Intel Xeon).", "Together these used 6.9 vCPU-hours."]}}